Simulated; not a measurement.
{"formula": "C12H28Cl2CuN4O10", "space_group": "P-1", "property": "band gap", "method": {"name": "HSE06, without phonons or spin–orbit coupling", "program": "dft", "known_error": "In our tests on nine magnetic oxides of copper, HSE06's gap was always wider than the measured one, by 1.4 eV on average."}, "notes": ["The least direct gap is taken within one spin.", "Excitations within a partly filled d shell can absorb light far below this gap.", "Coordinates of k are in the reciprocal axes of the conventional cell.", "The remaining notes are on the crystal's structure and ground state.", "r²SCAN+rVV10 can choose the wrong magnetic order, or give one to a crystal that really has none."], "caution": "The crystal's structure or ground state is in some doubt; see the notes after the results.", "structure": {"cell": {"a": 6.894, "b": 8, "c": 9.438, "alpha": 105.42, "beta": 107.68, "gamma": 99.82}, "sites": [["N", "2i", 0.0562, 0.957, 0.2095], ["N", "2i", 0.2436, 0.2257, 0.1012], ["H", "2i", 0.018, 0.3026, 0.4924], ["H", "2i", 0.0613, 0.4898, 0.1765], ["H", "2i", 0.0783, 0.126, 0.7964], ["H", "2i", 0.1659, 0.885, 0.2188], ["H", "2i", 0.1539, 0.535, 0.3827], ["H", "2i", 0.1641, 0.8103, 0.867], ["H", "2i", 0.1763, 0.0532, 0.4577], ["H", "2i", 0.1827, 0.8966, 0.6378], ["H", "2i", 0.2349, 0.3039, 0.0312], ["H", "2i", 0.2773, 0.5508, 0.7921], ["H", "2i", 0.3764, 0.1833, 0.1043], ["H", "2i", 0.3924, 0.3411, 0.4984], ["H", "2i", 0.4249, 0.4556, 0.2954], ["H", "2i", 0.4532, 0.1783, 0.3658], ["Cu", "1a", 0, 0, 0], ["C", "2i", 0.0406, 0.7998, 0.6253], ["C", "2i", 0.096, 0.7077, 0.7475], ["C", "2i", 0.1001, 0.4277, 0.268], ["C", "2i", 0.1334, 0.1094, 0.3623], ["C", "2i", 0.2836, 0.3464, 0.2632], ["C", "2i", 0.33, 0.2443, 0.3786], ["O", "2i", 0.254, 0.6224, 0.7234], ["O", "2i", 0.3238, 0.5966, 0.0481], ["O", "2i", 0.3159, 0.286, 0.7799], ["O", "2i", 0.4181, 0.8078, 0.3039], ["O", "2i", 0.503, 0.9011, 0.1068], ["Cl", "2i", 0.4813, 0.755, 0.1693]], "relaxed_in": "r²SCAN+rVV10", "starting_structure": "a measured one from the Crystallography Open Database"}, "values": {"band_gap_eV": 3.65, "gap_type": "between opposite spins", "valence_top_at": "Γ", "conduction_bottom_at": "zone-boundary point k = (0, 0, 0.5)", "least_direct_gap_eV": 4.4, "least_direct_gap_at": "zone-boundary point k = (0, 0, 0.5)", "sizes_of_the_largest_moments_within_atomic_spheres_μB": {"Cu": 0.66}}, "ground_state": {"method": "r²SCAN+rVV10", "program": "dft", "energy_above_hull_meV_per_atom": 443, "band_gap_eV": 1.64, "magnetic_order": "ferromagnetic", "kind_of_order_is_decided_in_this_method": false}, "notes_on_the_results": {"notes": ["The valence top is in the majority spin, and the conduction bottom in the other.", "The remaining notes are on the crystal's structure and ground state.", "The magnetic order is undecided, since the lowest states are too close to rank with confidence."]}, "run_times": {"this_property": ["HSE06 single point with band energies (57 atoms, 18 k-points, bands at 7 k-points, spin-polarised): 57 s on 16 vCPUs (AMD EPYC)."]}}